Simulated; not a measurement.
{"formula": "Li2BaGeSeS3", "space_group": "Cm", "property": "refractive index and optical absorption", "method": {"name": "r²SCAN by independent particles, moved to HSE06's gap, without excitons, local fields, phonons or spin–orbit coupling", "program": "dft", "known_error": "In our tests on 54 crystals with direct gaps over 1.2 eV, it missed the refractive index measured below the gap by 3% on average, while Abbe numbers were about a quarter too high, and absorption near the edge was often only half the measured."}, "notes": ["The onsets share the error of HSE06's gap. In our tests on 150 semiconductors to which it gave 1 to 4 eV, HSE06 missed the measured gap by 0.3 eV on average, and was up to about 1 eV too narrow in ionic ones.", "Coordinates of k are in the reciprocal axes of the conventional cell.", "The remaining notes are on the crystal's structure and ground state.", "The gap in r²SCAN is typically 20 to 30% too narrow, by our tests."], "values": {"refractive_index_at_long_wavelengths": 2.18, "electronic_permittivity": 4.73, "refractive_index_at_589_nm": 2.26, "refractive_index_at_589_nm_by_polarisation": {"along b": 2.25, "at 17° from a": 2.25, "at 57° from c": 2.29}, "birefringence_at_long_wavelengths": 0.036, "birefringence_at_589_nm": 0.044, "abbe_number": 18, "onset_of_direct_absorption_at_1_per_μm_eV": 4.0, "onset_above_band_gap_eV": 1.05, "onset_of_direct_absorption_at_10_per_μm_eV": 4.38, "direct_absorption_at_589_nm_per_μm": 0, "efficiency_of_an_ideal_solar_cell_0.5_μm_thick_by_direct_absorption_percent": 0.4}, "structure": {"cell": {"a": 8.225, "b": 9.451, "c": 6.297, "beta": 130.05}, "sites": [["Li", "4b", 0, 0.2416, 0], ["Ba", "2a", 0.4967, 0, 0.5089], ["Ge", "2a", 0.9794, 0, 0.4854], ["Se", "2a", 0.3403, 0, 0.8867], ["S", "2a", 0.9565, 0, 0.1139], ["S", "4b", 0.3264, 0.3085, 0.492]], "relaxed_in": "r²SCAN", "starting_structure": "a calculated one from the Open Quantum Materials Database"}, "ground_state": {"method": "r²SCAN", "program": "dft", "energy_above_hull_meV_per_atom": 4, "magnetic_order": "none"}, "notes_on_the_results": {"notes": ["Every transition is moved up by 0.62 eV, which makes the least direct gap 2.96 eV, as in HSE06. That is also its band gap.", "The transition across r²SCAN's least direct gap, at the zone-boundary point k = (1, 0, −0.5), is forbidden or nearly so: its Kane energy 2|p|²/m is under 0.01 eV. The first transition at that point whose mean Kane energy is 1 eV or more lies 2.22 eV higher.", "Direct absorption that is under 1 per μm, but can still matter in a thick piece, begins at the least direct gap of 2.96 eV.", "Some polarisation reaches 1 per μm at 3.93 eV, and at 4.10 eV all of them do, a spread of 0.18 eV. The first polarisation lies nearly perpendicular to the ab plane and the last at 3° from a, 89° apart.", "Up to 10 eV, the mean ε₂, smoothed by 0.1 eV, has peaks of 4.6 at 4.8 eV and 10 at 6.9 eV.", "Sunlight (AM1.5G) offers 2.1 mA/cm² above the band gap of 2.96 eV, of which a film 500 nm thick on a mirror, with no reflection at its front, absorbs 0.2. With only the radiative loss of a perfect absorber with that gap, a film's efficiency would be 0.4%."]}, "run_times": {"this_property": ["HSE06 single point with band energies (8 atoms, 60 k-points, bands at 4 k-points): 15 s on 16 vCPUs (Intel Xeon).", "r²SCAN single point with independent-particle optics (8 atoms, 90 k-points, 73 bands, k·p interpolation between the k-points): 93 s on 4 vCPUs (Intel Xeon).", "r²SCAN single point with independent-particle optics (8 atoms, 90 k-points, 1 k-point for the optics, 20 empty bands): 41 s on 4 vCPUs (Intel Xeon).", "Together these used 13 vCPU-minutes."]}}